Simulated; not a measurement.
{"formula": "K2Ni2CrSe4", "space_group": "C2/m", "property": "magnetic ground state among collinear orders", "method": {"name": "r²SCAN", "program": "dft", "known_error": "On metals of V to Ni other than oxides and halides in our tests, it told rightly whether a magnet has a net moment or is an antiferromagnet in 82 of 96, made strong magnets' net moments 14% too large on average, and gave moments to 13 of 22 that have no magnetic order. Its competing phases and elements may have used any of our builds. Put on one zero, their energies agreed within 0.13 meV per atom in nine of ten, but about one magnetic run in fifty ended in another state."}, "notes": ["The moments are spins alone, and a site's is that within a sphere whose radius is about 0.4 of its atom's shortest bond.", "A label such as Se1 counts that element's sites, in the structure's order.", "Plain r²SCAN's moments in the antiferromagnetic metals that we tested were about right where the measured ones are large, but 1 to 2 μB too high where those are about 2 μB or less. Plain r²SCAN also gives moments, small or large, to many metals that have no magnetic order."], "caution": "Some of these results are doubtful; see the notes after them.", "values": {"magnetic_order": "antiferromagnetic", "kind_of_order_is_decided_in_this_method": true, "net_moment_μB_per_formula_unit": 0.0, "site_moments_μB": {"Ni": [1.08, -1.08], "Cr": [3.05, -3.05], "Se1": [0.14, -0.14], "Se2": [0.12, -0.12]}, "list_of_orders": [{"order": "the ground state's order (spins opposed in none of the Ni–Ni pairs at 2.50 Å, all of the Cr–Ni pairs at 3.43 Å, none at 7.36 Å and none at 7.49 Å)", "energy_meV_per_magnetic_atom": -35}, {"order": "Cr opposed to Ni (spins opposed in none of the Ni–Ni pairs at 2.50 Å, all of the Cr–Ni pairs at 3.43 Å, all at 7.36 Å and all at 7.49 Å)", "energy_meV_per_magnetic_atom": -34}, {"order": "spins opposed in none of the Ni–Ni pairs at 2.50 Å, none of the Cr–Ni pairs at 3.43 Å, all at 7.36 Å and all at 7.49 Å", "energy_meV_per_magnetic_atom": -1.1}, {"order": "parallel spins", "energy_meV_per_magnetic_atom": 0}, {"order": "spins opposed in all of the Ni–Ni pairs at 2.50 Å, all of the Cr–Ni pairs at 3.43 Å, all at 7.36 Å and none at 7.49 Å", "energy_meV_per_magnetic_atom": 19.7}]}, "structure": {"cell": {"a": 14.701, "b": 3.79, "c": 7.677, "beta": 110.58}, "sites": [["K", "4i", 0.1287, 0, 0.5542], ["Ni", "4i", 0.3072, 0, 0.0105], ["Cr", "2a", 0, 0, 0], ["Se", "4i", 0.1903, 0, 0.1781], ["Se", "4i", 0.4764, 0, 0.2076]], "relaxed_in": "r²SCAN", "starting_structure": "a calculated one from the Alexandria database"}, "ground_state": {"method": "r²SCAN", "program": "dft", "energy_above_hull_meV_per_atom": 43}, "notes_on_the_results": {"notes": ["By their coarse meshes of k-points, the list's energies can be several meV off.", "Spins are parallel out to 2.50 Å, and opposed in all of the Cr–Ni pairs at 3.43 Å and in none of the Cr–Cr pairs at 3.79 Å.", "This is the lowest state found from 14 collinear starts. The list's distances and energies, per Ni or Cr atom, are from rougher runs with fewer k-points, on the structure relaxed from parallel spins. With the two compared states relaxed and with the full k-points, this state lies 33 meV per Ni or Cr atom below parallel spins. The list leaves out further states, from +16.7 up."]}}